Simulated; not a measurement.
{"formula": "Pd3P2Se6S2", "space_group": "P-3m1", "property": "electronic permittivity and Born charges", "method": {"name": "HSE06 perturbation theory, with the ions held, on the structure from r²SCAN+rVV10", "program": "dft", "known_error": "In our tests of HSE06 on 19 crystals without moments, the electronic permittivity was typically 2% from the measured one, and at worst 35% too low."}, "notes": ["The indices and the reflectance, at normal incidence, hold well below the gap and above the vibrations, and the polarisability is by Clausius and Mossotti's relation. A single permittivity is a mean over directions, and the single index and the reflectance follow from the mean electronic permittivity. The principal indices are listed lowest first, and the birefringence is their spread.", "Tensors have x along a and y in the plane of a and b, and a Born tensor is that of the atom at its site's listed position, with a row for each direction of the field.", "The structure's stability wasn't tested in HSE06.", "The remaining notes are on the crystal's structure and ground state.", "The gap in r²SCAN+rVV10 is typically 20 to 30% too narrow, by our tests."], "caution": "Some of these results are doubtful; see the notes after them.", "structure": {"cell": {"a": 7.149, "c": 7.353}, "sites": [["Pd", "3e", 0.5, 0, 0], ["P", "2d", "1/3", "2/3", 0.35], ["Se", "6i", 0.175, 0.825, 0.1923], ["S", "2d", "1/3", "2/3", 0.6109]], "relaxed_in": "r²SCAN+rVV10", "starting_structure": "a calculated one, made by putting other elements into a structure from the Materials Project or the Crystallography Open Database and relaxing it with the learned potential PET-OMat"}, "values": {"electronic_permittivity": 6.61, "refractive_index": 2.57, "principal_refractive_indices": [2.565, 2.565, 2.583], "birefringence": 0.018, "reflectance_below_the_gap": 0.194, "electronic_polarisability_Å3_per_formula_unit": 50.6, "electronic_permittivity_tensor": [[6.58, 0, 0], [0, 6.58, 0], [0, 0, 6.67]], "born_charges_e": [{"site": "Pd", "mean": 0.13, "tensor": [[-0.03, 0, 0], [0, 0.25, -0.44], [0, -0.13, 0.16]]}, {"site": "P", "mean": 2.57, "tensor": [[1.26, 0, 0], [0, 1.26, 0], [0, 0, 5.19]]}, {"site": "Se", "mean": -0.44, "tensor": [[-0.09, -0.39, -0.24], [-0.39, -0.53, 0.14], [0.28, -0.16, -0.7]]}, {"site": "S", "mean": -1.44, "tensor": [[-0.5, 0, 0], [0, -0.5, 0], [0, 0, -3.32]]}]}, "ground_state": {"method": "r²SCAN+rVV10", "program": "dft", "energy_above_hull_meV_per_atom": 13, "magnetic_order": "none"}, "notes_on_the_results": {"notes": ["Where the gap without exact exchange is narrow or closed, as it is here, HSE06's electronic permittivity can be far off."]}, "run_times": {"this_property": ["HSE06 single point (13 atoms, 3×3×3 k-mesh): 18 s on 16 vCPUs (AMD EPYC).", "HSE06 DFPT permittivity and Born charges with their ground state (13 atoms, 3×3×3 k-mesh, 6×6×6 k-mesh for the field's response in a reduced basis, 2×2×2 k-mesh for the exact exchange in that response): 18 min on 32 vCPUs (AMD EPYC).", "Together these used 9.5 vCPU-hours."]}}